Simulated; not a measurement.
{"formula": "SrIn2O4", "space_group": "Pnma", "property": "an insulator's gap by GW with its levels iterated, and r²SCAN's screening held", "method": {"name": "evGW₀, starting from the crystal as relaxed in r²SCAN", "program": "VASP 6.6.1; our DFT code", "as_run": ["evGW₀, by VASP on top of our DFT code's G₀W₀, on the structure that r²SCAN relaxed in our DFT code, without spin–orbit coupling or phonons. The levels in G are iterated, while the orbitals and the screening stay r²SCAN's."], "by_quantity": ["band gap, least direct gap: evGW₀"], "in_general": "The quasiparticle levels are put back into the Green's function until they reproduce themselves, while the orbitals and the screening stay r²SCAN's. That suits s and p semiconductors, and fails where r²SCAN's bands are poor. Spin–orbit coupling and phonons are left out. On nine simple solids it missed measured gaps, with phonons' effect removed, by 0.1 eV on average and 0.4 at worst. Our DFT code calculates the first step and VASP the further cycles. Our own scripts extrapolate the first step in plane waves and k-points, add the cycles' change, and interpolate onto denser bands."}, "notes": ["evGW₀, by VASP on top of our DFT code's G₀W₀, on the structure that r²SCAN relaxed in our DFT code, without spin–orbit coupling or phonons. The levels in G are iterated, while the orbitals and the screening stay r²SCAN's."], "values": {"band_gap_by_evGW₀_in_eV": 4.04, "least_direct_gap_by_evGW₀_in_eV": 4.09}, "structure": {"cell": {"a": 9.85, "b": 3.276, "c": 11.531}, "sites": [["Sr", "4c", 0.2442, 0.25, 0.1526], ["In", "4c", 0.0695, 0.25, 0.3887], ["In", "4c", 0.0812, 0.25, 0.8939], ["O", "4c", 0.0805, 0.25, 0.5745], ["O", "4c", 0.2933, 0.25, 0.8334], ["O", "4c", 0.3792, 0.25, 0.5211], ["O", "4c", 0.4773, 0.25, 0.2828]], "relaxed_in": "r²SCAN", "starting_structure": "a measured one from the Crystallography Open Database"}, "notes_on_the_results": {"notes": ["Band gap by evGW₀: 4.04 eV, indirect, from a point near k = (0, 0.19, 0.41) to Γ. The least direct gap is 4.09 eV, at Γ. Other k-points, in another valley or along a flat band, lie so near an edge in energy that whether the gap is direct is too close to tell. Taken at face value, the valence band is 0.02 eV lower at a point near k = (0, 0.32, 0) than at a point near k = (0, 0.19, 0.41). Here k is in the reciprocal axes of the conventional cell.", "Between the two edge states r²SCAN gives a gap of 2.59 eV, one step of GW from it gives 3.86 and evGW₀ gives 4.04.", "One step keeps only the share Z of the correction, 0.77 at the top and 0.83 at the bottom, and iterating the levels restores part of the rest.", "Convergence: the first step is our DFT code's, extrapolated in its k-mesh and basis, with a remainder that is fitted to higher cutoffs in small cells. What the cycles add to it is VASP's, on 4 k-points with the screening cut off at 100 eV. The numerical error is about ±0.10 eV, its largest part from the first step's extrapolations.", "Spin–orbit coupling changes r²SCAN's gap by under 0.02 eV, which isn't included."], "on_the_method": {"caveats": ["The numerical error is about ±0.10 eV, its largest part from the first step's extrapolations."], "uncertainty_of_the_calculation": {"band gap": "0.1 eV"}}}, "run_times": {"this_calculation": ["Our DFT code, G₀W₀@r²SCAN quasiparticle energies with their ground state, 3 runs (28 atoms): from 28 s (3 k-points, 965 bands, 100 eV screening cutoff) to 63 s (6 k-points, 965 bands, 100 eV screening cutoff) on 4 vCPUs (AMD EPYC), summing to 2.4 min.", "Our DFT code, G₀W₀@r²SCAN quasiparticle energies with their ground state, 2 runs (28 atoms): 35 s (3 k-points, 1,943 bands, 165 eV screening cutoff) and 49 s (12 k-points, 965 bands, 100 eV screening cutoff) on 16 vCPUs (AMD EPYC).", "Our DFT code, G₀W₀@r²SCAN quasiparticle energies with their ground state (28 atoms, 3 k-points, 3,694 bands, 260 eV screening cutoff): 1.8 min on 60 vCPUs (Intel Xeon).", "Our DFT code, r²SCAN single point with band energies, 3 runs (28 atoms, 24 k-points): from 8 s (bands at 1 k-point) to 18 s (bands at 5 k-points) on 4 vCPUs (AMD EPYC), summing to 41 s.", "Our DFT code, r²SCAN+SOC single point with band energies (28 atoms, 24 k-points, with a search for the band edges over many further k-points): 46 s on 16 vCPUs (AMD EPYC)."]}}